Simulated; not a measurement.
{"material": "amorphous Hf₀.₅Zr₀.₅O₁.₂₂N₀.₅₂ on GaN", "family": "amorphous insulators on GaN and silicon carbide", "design": {"channel": "GaN", "host": "Hf", "guest": "Zr", "share": 0.5, "nitrogen": 0.3}, "what": "one periodic stack of amorphous Hf₀.₅Zr₀.₅O₁.₂₂N₀.₅₂ and GaN(0001), with two interfaces", "formula": "Ga120Hf20Zr20H18N144O53", "method": "Quenched from the melt with the learned potential PET-MAD, and partly relaxed in r²SCAN with the channel's inner planes held. The barriers use this stack's line-up, HSE06 edges for the channel, and dielectric-dependent PBE0 edges for the vibrating glass. The channel is two mirrored halves, whose backs are capped with hydrogen and face each other across a gap.", "check_against_measurements": {"summary": "Barriers for holes were compared with 18 photoemission values from three groups, mostly of simple oxides on GaN. A change of insulator within one group's values was 0.63 eV off, against 1.03 eV for predicting no change, but among the metal oxides alone it was hardly better than predicting no change. Barriers for electrons failed the same check (1.6 eV off, no better than no change), and oxynitrides, the interface's own dipole and the other properties are unchecked.", "properties": {"barrier for holes": {"bar": "missed, with an error in a change of 0.63 eV, where 0.5 was allowed and predicting no change gives 1.03", "least_change_taken_as_resolved": "0.65 eV"}}, "failed": {"barrier for electrons": "an error in a change of 1.63 eV, against a bar of 0.50 and 1.60 for predicting no change"}}, "known_limit": "Against 12 measured cases on GaN and SiC, ten of this method's conduction edges were within about 0.8 eV, as often high as low. MgO's was about 3 eV too low, and that of an oxide of Al and Ti 1.5 eV too high. So a change in the barrier for electrons between insulators was no better than predicting none.", "caveats": ["By our own rule, a cell is partly crystallised if its cations' strongest Bragg peak is over half a perfect crystal's. Glassy ones have 0.15 to 0.4 of it, and some lie between.", "The hybrid's gaps of these glasses can miss those of real films by about 2 eV either way. Silica's is 9.9 eV against a measured 8.9 (Afanas'ev and Stesmans, 2000), and MgO's barriers on GaN are 2.3 eV for holes and 0.1 for electrons, against a measured 1.2 and 2.8 (Supardan and colleagues, 2019)."], "against_photoemission": "This very pair wasn't compared. In the check's HfO₂ on GaN, the barrier for holes is 0.31 eV above the median of 2 series of measurements (whose values span 1.3 eV). In the check's ZrO₂ on GaN, the insulator's conduction edge over the channel's valence edge is 0.32 eV below one group's measured value, and the barrier for holes is 0.75 eV above one group's measured value. Nitrogen moves the valence edge, and this design may miss by another amount.", "quench_ps": 13.8, "partly_crystallised": false, "strongest_bragg_peak_of_the_cations": 0.276, "barriers_ev": {"electrons": 0.563, "holes": 0.36}, "r2scan_gap_at_one_k_point_ev": 1.979, "largest_force_left_ev_angstrom": 0.027, "structure_from_learned_potential": {"lattice_angstrom": [[9.567, 5.524, 0.0], [-9.567, 5.524, 0.0], [0.0, 0.0, 44.899]], "sites_fractional": [["Ga", 0.9976, 0.4988, 0.625], ["Ga", 0.1608, 0.8281, 0.6234], ["Ga", 0.0004, 0.0005, 0.6239], ["Ga", 0.1645, 0.3352, 0.6264], ["Ga", 0.3335, 0.6655, 0.6253], ["Ga", 0.3297, 0.1674, 0.6247], ["Ga", 0.4931, 0.4969, 0.6231], ["Ga", 0.6672, 0.8374, 0.6242], ["Ga", 0.4977, 0.9967, 0.622], ["Ga", 0.6654, 0.3341, 0.625], ["Ga", 0.8344, 0.6667, 0.6247], ["Ga", 0.8342, 0.1669, 0.6241], ["N", 0.1664, 0.6651, 0.6107], ["N", 0.329, 0.9989, 0.6111], ["N", 0.1659, 0.1688, 0.6107], ["N", 0.3295, 0.4988, 0.6099], ["N", 0.4981, 0.8324, 0.6094], ["N", 0.498, 0.3305, 0.6105], ["N", 0.665, 0.6658, 0.6117], ["N", 0.8352, 0.0026, 0.6095], ["N", 0.6659, 0.1666, 0.6111], ["N", 0.8306, 0.4986, 0.6103], ["N", 0.9976, 0.8324, 0.6101], ["N", 0.9984, 0.333, 0.6104], ["Ga", 0.167, 0.666, 0.5671], ["Ga", 0.3324, 0.0001, 0.5669], ["Ga", 0.1666, 0.1675, 0.5672], ["Ga", 0.3322, 0.4997, 0.5669], ["Ga", 0.4995, 0.8325, 0.5665], ["Ga", 0.4999, 0.3327, 0.5669], ["Ga", 0.6667, 0.6667, 0.5674], ["Ga", 0.8337, 0.0006, 0.5666], ["Ga", 0.6674, 0.1673, 0.567], ["Ga", 0.8333, 0.4998, 0.567], ["Ga", 0.9994, 0.8332, 0.5667], ["Ga", 0.0003, 0.3334, 0.5672], ["N", 0.0, 0.5, 0.5528], ["N", 0.1667, 0.8333, 0.5528], ["N", 0.0, 0.0, 0.5528], ["N", 0.1667, 0.3333, 0.5528], ["N", 0.3333, 0.6667, 0.5528], ["N", 0.3333, 0.1667, 0.5528], ["N", 0.5, 0.5, 0.5528], ["N", 0.6667, 0.8333, 0.5528], ["N", 0.5, 0.0, 0.5528], ["N", 0.6667, 0.3333, 0.5528], ["N", 0.8333, 0.6667, 0.5528], ["N", 0.8333, 0.1667, 0.5528], ["Ga", 0.0, 0.5, 0.5092], ["Ga", 0.1667, 0.8333, 0.5092], ["Ga", 0.0, 0.0, 0.5092], ["Ga", 0.1667, 0.3333, 0.5092], ["Ga", 0.3333, 0.6667, 0.5092], ["Ga", 0.3333, 0.1667, 0.5092], ["Ga", 0.5, 0.5, 0.5092], ["Ga", 0.6667, 0.8333, 0.5092], ["Ga", 0.5, 0.0, 0.5092], ["Ga", 0.6667, 0.3333, 0.5092], ["Ga", 0.8333, 0.6667, 0.5092], ["Ga", 0.8333, 0.1667, 0.5092], ["N", 0.1667, 0.6667, 0.495], ["N", 0.3333, 1.0, 0.495], ["N", 0.1667, 0.1667, 0.495], ["N", 0.3333, 0.5, 0.495], ["N", 0.5, 0.8333, 0.495], ["N", 0.5, 0.3333, 0.495], ["N", 0.6667, 0.6667, 0.495], ["N", 0.8333, 1.0, 0.495], ["N", 0.6667, 0.1667, 0.495], ["N", 0.8333, 0.5, 0.495], ["N", 0.0, 0.8333, 0.495], ["N", 1.0, 0.3333, 0.495], ["Ga", 0.1667, 0.6667, 0.4514], ["Ga", 0.3333, 1.0, 0.4514], ["Ga", 0.1667, 0.1667, 0.4514], ["Ga", 0.3333, 0.5, 0.4514], ["Ga", 0.5, 0.8333, 0.4514], ["Ga", 0.5, 0.3333, 0.4514], ["Ga", 0.6667, 0.6667, 0.4514], ["Ga", 0.8333, 1.0, 0.4514], ["Ga", 0.6667, 0.1667, 0.4514], ["Ga", 0.8333, 0.5, 0.4514], ["Ga", 0.0, 0.8333, 0.4514], ["Ga", 1.0, 0.3333, 0.4514], ["N", 0.0, 0.5, 0.4371], ["N", 0.1667, 0.8333, 0.4371], ["N", 0.0, 0.0, 0.4371], ["N", 0.1667, 0.3333, 0.4371], ["N", 0.3333, 0.6667, 0.4371], ["N", 0.3333, 0.1667, 0.4371], ["N", 0.5, 0.5, 0.4371], ["N", 0.6667, 0.8333, 0.4371], ["N", 0.5, 0.0, 0.4371], ["N", 0.6667, 0.3333, 0.4371], ["N", 0.8333, 0.6667, 0.4371], ["N", 0.8333, 0.1667, 0.4371], ["Ga", 0.0, 0.5, 0.3935], ["Ga", 0.1667, 0.8333, 0.3935], ["Ga", 0.0, 0.0, 0.3935], ["Ga", 0.1667, 0.3333, 0.3935], ["Ga", 0.3333, 0.6667, 0.3935], ["Ga", 0.3333, 0.1667, 0.3935], ["Ga", 0.5, 0.5, 0.3935], ["Ga", 0.6667, 0.8333, 0.3935], ["Ga", 0.5, 0.0, 0.3935], ["Ga", 0.6667, 0.3333, 0.3935], ["Ga", 0.8333, 0.6667, 0.3935], ["Ga", 0.8333, 0.1667, 0.3935], ["N", 0.1667, 0.6667, 0.3793], ["N", 0.3333, 1.0, 0.3793], ["N", 0.1667, 0.1667, 0.3793], ["N", 0.3333, 0.5, 0.3793], ["N", 0.5, 0.8333, 0.3793], ["N", 0.5, 0.3333, 0.3793], ["N", 0.6667, 0.6667, 0.3793], ["N", 0.8333, 1.0, 0.3793], ["N", 0.6667, 0.1667, 0.3793], ["N", 0.8333, 0.5, 0.3793], ["N", 0.0, 0.8333, 0.3793], ["N", 1.0, 0.3333, 0.3793], ["H", 0.3333, 1.0, 0.3566], ["H", 0.1667, 0.1667, 0.3566], ["H", 0.3333, 0.5, 0.3566], ["H", 0.5, 0.8333, 0.3566], ["H", 0.6667, 0.6667, 0.3566], ["H", 0.6667, 0.1667, 0.3566], ["H", 0.8333, 0.5, 0.3566], ["H", 0.0, 0.8333, 0.3566], ["H", 1.0, 0.3333, 0.3566], ["Ga", 0.0017, 0.5032, 0.0001], ["Ga", 0.1642, 0.8377, 0.9962], ["Ga", 0.0008, 0.0058, 0.9985], ["Ga", 0.1647, 0.3361, 0.9969], ["Ga", 0.3308, 0.6693, 0.0027], ["Ga", 0.333, 0.1665, 0.0018], ["Ga", 0.5014, 0.5045, 0.0003], ["Ga", 0.6661, 0.8333, 0.0017], ["Ga", 0.501, 0.0003, 0.0016], ["Ga", 0.6654, 0.3324, 0.0009], ["Ga", 0.8329, 0.6666, 0.0022], ["Ga", 0.832, 0.169, 0.0006], ["N", 0.1645, 0.6727, 0.0143], ["N", 0.3322, 0.9982, 0.0138], ["N", 0.1669, 0.1713, 0.0137], ["N", 0.3322, 0.5003, 0.0136], ["N", 0.5005, 0.8337, 0.0154], ["N", 0.4997, 0.3359, 0.0143], ["N", 0.6669, 0.668, 0.0152], ["N", 0.833, 0.0017, 0.0136], ["N", 0.6661, 0.1676, 0.0152], ["N", 0.8327, 0.4984, 0.0143], ["N", 0.9989, 0.838, 0.0136], ["N", 0.9992, 0.3356, 0.0141], ["Ga", 0.1658, 0.6681, 0.0577], ["Ga", 0.3324, 0.9987, 0.0576], ["Ga", 0.1662, 0.1676, 0.0574], ["Ga", 0.3327, 0.499, 0.0575], ["Ga", 0.5003, 0.8334, 0.0586], ["Ga", 0.5001, 0.3338, 0.058], ["Ga", 0.6666, 0.6666, 0.0585], ["Ga", 0.8341, 0.0004, 0.0576], ["Ga", 0.667, 0.1669, 0.0583], ["Ga", 0.8336, 0.4994, 0.058], ["Ga", 0.001, 0.8349, 0.0573], ["Ga", 0.0006, 0.3339, 0.0575], ["N", 0.0, 0.5, 0.0721], ["N", 0.1667, 0.8333, 0.0721], ["N", 0.0, 0.0, 0.0721], ["N", 0.1667, 0.3333, 0.0721], ["N", 0.3333, 0.6667, 0.0721], ["N", 0.3333, 0.1667, 0.0721], ["N", 0.5, 0.5, 0.0721], ["N", 0.6667, 0.8333, 0.0721], ["N", 0.5, 0.0, 0.0721], ["N", 0.6667, 0.3333, 0.0721], ["N", 0.8333, 0.6667, 0.0721], ["N", 0.8333, 0.1667, 0.0721], ["Ga", 0.0, 0.5, 0.1157], ["Ga", 0.1667, 0.8333, 0.1157], ["Ga", 0.0, 0.0, 0.1157], ["Ga", 0.1667, 0.3333, 0.1157], ["Ga", 0.3333, 0.6667, 0.1157], ["Ga", 0.3333, 0.1667, 0.1157], ["Ga", 0.5, 0.5, 0.1157], ["Ga", 0.6667, 0.8333, 0.1157], ["Ga", 0.5, 0.0, 0.1157], ["Ga", 0.6667, 0.3333, 0.1157], ["Ga", 0.8333, 0.6667, 0.1157], ["Ga", 0.8333, 0.1667, 0.1157], ["N", 0.1667, 0.6667, 0.1299], ["N", 0.3333, 1.0, 0.1299], ["N", 0.1667, 0.1667, 0.1299], ["N", 0.3333, 0.5, 0.1299], ["N", 0.5, 0.8333, 0.1299], ["N", 0.5, 0.3333, 0.1299], ["N", 0.6667, 0.6667, 0.1299], ["N", 0.8333, 1.0, 0.1299], ["N", 0.6667, 0.1667, 0.1299], ["N", 0.8333, 0.5, 0.1299], ["N", 0.0, 0.8333, 0.1299], ["N", 1.0, 0.3333, 0.1299], ["Ga", 0.1667, 0.6667, 0.1735], ["Ga", 0.3333, 1.0, 0.1735], ["Ga", 0.1667, 0.1667, 0.1735], ["Ga", 0.3333, 0.5, 0.1735], ["Ga", 0.5, 0.8333, 0.1735], ["Ga", 0.5, 0.3333, 0.1735], ["Ga", 0.6667, 0.6667, 0.1735], ["Ga", 0.8333, 1.0, 0.1735], ["Ga", 0.6667, 0.1667, 0.1735], ["Ga", 0.8333, 0.5, 0.1735], ["Ga", 0.0, 0.8333, 0.1735], ["Ga", 1.0, 0.3333, 0.1735], ["N", 0.0, 0.5, 0.1878], ["N", 0.1667, 0.8333, 0.1878], ["N", 0.0, 0.0, 0.1878], ["N", 0.1667, 0.3333, 0.1878], ["N", 0.3333, 0.6667, 0.1878], ["N", 0.3333, 0.1667, 0.1878], ["N", 0.5, 0.5, 0.1878], ["N", 0.6667, 0.8333, 0.1878], ["N", 0.5, 0.0, 0.1878], ["N", 0.6667, 0.3333, 0.1878], ["N", 0.8333, 0.6667, 0.1878], ["N", 0.8333, 0.1667, 0.1878], ["Ga", 0.0, 0.5, 0.2314], ["Ga", 0.1667, 0.8333, 0.2314], ["Ga", 0.0, 0.0, 0.2314], ["Ga", 0.1667, 0.3333, 0.2314], ["Ga", 0.3333, 0.6667, 0.2314], ["Ga", 0.3333, 0.1667, 0.2314], ["Ga", 0.5, 0.5, 0.2314], ["Ga", 0.6667, 0.8333, 0.2314], ["Ga", 0.5, 0.0, 0.2314], ["Ga", 0.6667, 0.3333, 0.2314], ["Ga", 0.8333, 0.6667, 0.2314], ["Ga", 0.8333, 0.1667, 0.2314], ["N", 0.1667, 0.6667, 0.2456], ["N", 0.3333, 1.0, 0.2456], ["N", 0.1667, 0.1667, 0.2456], ["N", 0.3333, 0.5, 0.2456], ["N", 0.5, 0.8333, 0.2456], ["N", 0.5, 0.3333, 0.2456], ["N", 0.6667, 0.6667, 0.2456], ["N", 0.8333, 1.0, 0.2456], ["N", 0.6667, 0.1667, 0.2456], ["N", 0.8333, 0.5, 0.2456], ["N", 0.0, 0.8333, 0.2456], ["N", 1.0, 0.3333, 0.2456], ["H", 0.3333, 1.0, 0.2684], ["H", 0.1667, 0.1667, 0.2684], ["H", 0.3333, 0.5, 0.2684], ["H", 0.5, 0.8333, 0.2684], ["H", 0.6667, 0.6667, 0.2684], ["H", 0.6667, 0.1667, 0.2684], ["H", 0.8333, 0.5, 0.2684], ["H", 0.0, 0.8333, 0.2684], ["H", 1.0, 0.3333, 0.2684], ["Hf", 0.5216, 0.7748, 0.6924], ["Zr", 0.2708, 0.0664, 0.8219], ["Zr", 0.6742, 0.8802, 0.7557], ["O", 0.991, 0.1825, 0.7165], ["Hf", 0.1775, 0.5264, 0.9331], ["O", 0.8703, 0.9293, 0.7335], ["Zr", 0.8783, 0.5733, 0.8255], ["Hf", 0.1565, 0.7485, 0.8656], ["Hf", 0.4962, 0.5509, 0.7447], ["O", 0.0944, 0.0063, 0.7855], ["O", 0.5304, 0.5137, 0.9588], ["O", 0.4278, 0.4024, 0.7811], ["O", 0.5695, 0.9612, 0.7805], ["O", 0.1383, 0.669, 0.9069], ["O", 0.8141, 0.196, 0.9038], ["O", 0.3555, 0.7773, 0.8591], ["Zr", 0.3085, 0.32, 0.6927], ["O", 0.6909, 0.5838, 0.8337], ["O", 0.6239, 0.7822, 0.9031], ["O", 0.6496, 0.8091, 0.9597], ["O", 0.3162, 0.2604, 0.9106], ["O", 0.8043, 0.2745, 0.7194], ["O", 0.3113, 0.8265, 0.7141], ["N", 0.4801, 0.1205, 0.7186], ["Zr", 0.0179, 0.3616, 0.6927], ["N", 0.5052, 0.3978, 0.721], ["Hf", 0.7047, 0.7597, 0.8168], ["N", 0.4992, 0.7121, 0.8218], ["Zr", 0.1354, 0.848, 0.7761], ["O", 0.9691, 0.739, 0.8541], ["N", 0.212, 0.8532, 0.8212], ["O", 0.9215, 0.4608, 0.7901], ["O", 0.8225, 0.6466, 0.9608], ["Zr", 0.3189, 0.9862, 0.6866], ["Hf", 0.2409, 0.6052, 0.7465], ["O", 0.8089, 0.9522, 0.7901], ["Hf", 0.9855, 0.6712, 0.9333], ["N", 0.5622, 0.2437, 0.9016], ["Zr", 0.8547, 0.0048, 0.6889], ["N", 0.3976, 0.2289, 0.8502], ["O", 0.5291, 0.9935, 0.9607], ["Hf", 0.983, 0.9167, 0.8733], ["N", 0.3466, 0.0455, 0.774], ["Hf", 0.4398, 0.9544, 0.7472], ["N", 0.1661, 0.3426, 0.6684], ["N", 0.7329, 0.3747, 0.8446], ["O", 0.4618, 0.7322, 0.7421], ["Hf", 0.6515, 0.17, 0.6904], ["O", 0.3301, 0.6838, 0.9614], ["O", 0.035, 0.2315, 0.7822], ["Hf", 0.8972, 0.3756, 0.8784], ["Hf", 0.5783, 0.4076, 0.8658], ["Hf", 0.4083, 0.8587, 0.8164], ["N", 0.035, 0.5337, 0.8454], ["Hf", 0.9853, 0.1978, 0.9313], ["O", 0.6519, 0.2911, 0.7739], ["Zr", 0.4537, 0.2426, 0.7538], ["O", 0.0522, 0.8182, 0.7329], ["O", 0.4775, 0.4629, 0.6643], ["N", 0.1416, 0.3505, 0.9556], ["O", 0.3592, 0.634, 0.909], ["N", 0.6416, 0.6856, 0.7113], ["Hf", 0.8401, 0.7292, 0.7449], ["N", 0.9979, 0.5036, 0.6667], ["Zr", 0.0573, 0.1177, 0.7518], ["Zr", 0.0085, 0.6527, 0.693], ["O", 0.3382, 0.1649, 0.96], ["O", 0.0507, 0.0955, 0.9008], ["Zr", 0.2395, 0.2634, 0.8703], ["O", 0.8228, 0.1685, 0.9589], ["Zr", 0.4934, 0.3364, 0.9354], ["O", 0.524, 0.9757, 0.9059], ["O", 0.6106, 0.5143, 0.9051], ["N", 0.8692, 0.2236, 0.8301], ["Zr", 0.6998, 0.6845, 0.9321], ["O", 0.9005, 0.7889, 0.9114], ["N", 0.8257, 0.9055, 0.8477], ["O", 0.3687, 0.6776, 0.6651], ["O", 0.8337, 0.1756, 0.6679], ["O", 0.8682, 0.4966, 0.904], ["N", 0.1123, 0.0857, 0.843], ["O", 0.0227, 0.5363, 0.9586], ["O", 0.1506, 0.8255, 0.6659], ["Zr", 0.4354, 0.0624, 0.8788], ["N", 0.5066, 0.0553, 0.8343], ["Zr", 0.4952, 0.8181, 0.9358], ["O", 0.8441, 0.6522, 0.6663], ["Hf", 0.6565, 0.1599, 0.9323], ["O", 0.919, 0.7038, 0.7857], ["N", 0.8142, 0.5564, 0.723], ["Zr", 0.172, 0.031, 0.9333], ["O", 0.0161, 0.0466, 0.9569], ["O", 0.9912, 0.9964, 0.6649], ["N", 0.1369, 0.8558, 0.9547], ["O", 0.2336, 0.5225, 0.7872], ["O", 0.2442, 0.1859, 0.7318], ["Hf", 0.6859, 0.2165, 0.8161], ["Hf", 0.045, 0.4037, 0.8134], ["O", 0.487, 0.0095, 0.6644], ["Zr", 0.9433, 0.0847, 0.8213], ["N", 0.4232, 0.4811, 0.8596], ["Hf", 0.3736, 0.4897, 0.8149], ["O", 0.314, 0.156, 0.6677], ["O", 0.283, 0.7788, 0.772], ["N", 0.6801, 0.8765, 0.6647], ["N", 0.6672, 0.6944, 0.771], ["O", 0.2978, 0.4769, 0.7249], ["N", 0.2143, 0.9521, 0.8858], ["N", 0.0498, 0.5224, 0.7273], ["O", 0.64, 0.3023, 0.9595], ["Hf", 0.8456, 0.4233, 0.748], ["O", 0.6575, 0.3281, 0.6674], ["Zr", 0.656, 0.5263, 0.6895], ["Zr", 0.474, 0.6803, 0.8723], ["O", 0.073, 0.3755, 0.8994], ["O", 0.6292, 0.9729, 0.7177], ["O", 0.1826, 0.3572, 0.8337]]}, "structure_after_r2scan": {"lattice_angstrom": [[9.567, 5.524, 0.0], [-9.567, 5.524, 0.0], [0.0, 0.0, 44.899]], "sites_fractional": [["Ga", 0.9993, 0.4986, 0.6255], ["Ga", 0.1627, 0.8282, 0.6239], ["Ga", 0.0019, 0.0, 0.624], ["Ga", 0.1664, 0.3346, 0.6268], ["Ga", 0.3353, 0.6653, 0.6254], ["Ga", 0.331, 0.1666, 0.6248], ["Ga", 0.4946, 0.4963, 0.6235], ["Ga", 0.6682, 0.8372, 0.6248], ["Ga", 0.4987, 0.9965, 0.6225], ["Ga", 0.6666, 0.3332, 0.6252], ["Ga", 0.8359, 0.6662, 0.625], ["Ga", 0.836, 0.1667, 0.6245], ["N", 0.168, 0.6653, 0.6108], ["N", 0.3304, 0.9985, 0.611], ["N", 0.1674, 0.168, 0.6107], ["N", 0.3313, 0.4986, 0.61], ["N", 0.4996, 0.8326, 0.6095], ["N", 0.4994, 0.3299, 0.6105], ["N", 0.6665, 0.6657, 0.6118], ["N", 0.8366, 0.0024, 0.6097], ["N", 0.6674, 0.1661, 0.6113], ["N", 0.8319, 0.4982, 0.6105], ["N", 0.9993, 0.832, 0.6103], ["N", 0.9999, 0.3328, 0.6106], ["Ga", 0.1671, 0.6661, 0.5673], ["Ga", 0.3325, 1.0, 0.5671], ["Ga", 0.1668, 0.1676, 0.5673], ["Ga", 0.3324, 0.4996, 0.5671], ["Ga", 0.4997, 0.8325, 0.5667], ["Ga", 0.5, 0.3326, 0.5671], ["Ga", 0.6669, 0.6667, 0.5676], ["Ga", 0.8338, 0.0007, 0.5668], ["Ga", 0.6676, 0.1672, 0.5672], ["Ga", 0.8334, 0.4998, 0.5672], ["Ga", 0.9996, 0.8332, 0.5669], ["Ga", 0.0006, 0.3334, 0.5674], ["N", 0.0, 0.5, 0.5528], ["N", 0.1667, 0.8333, 0.5528], ["N", 0.0, 0.0, 0.5528], ["N", 0.1667, 0.3333, 0.5528], ["N", 0.3333, 0.6667, 0.5528], ["N", 0.3333, 0.1667, 0.5528], ["N", 0.5, 0.5, 0.5528], ["N", 0.6667, 0.8333, 0.5528], ["N", 0.5, 0.0, 0.5528], ["N", 0.6667, 0.3333, 0.5528], ["N", 0.8333, 0.6667, 0.5528], ["N", 0.8333, 0.1667, 0.5528], ["Ga", 0.0, 0.5, 0.5092], ["Ga", 0.1667, 0.8333, 0.5092], ["Ga", 0.0, 0.0, 0.5092], ["Ga", 0.1667, 0.3333, 0.5092], ["Ga", 0.3333, 0.6667, 0.5092], ["Ga", 0.3333, 0.1667, 0.5092], ["Ga", 0.5, 0.5, 0.5092], ["Ga", 0.6667, 0.8333, 0.5092], ["Ga", 0.5, 0.0, 0.5092], ["Ga", 0.6667, 0.3333, 0.5092], ["Ga", 0.8333, 0.6667, 0.5092], ["Ga", 0.8333, 0.1667, 0.5092], ["N", 0.1667, 0.6667, 0.495], ["N", 0.3333, 1.0, 0.495], ["N", 0.1667, 0.1667, 0.495], ["N", 0.3333, 0.5, 0.495], ["N", 0.5, 0.8333, 0.495], ["N", 0.5, 0.3333, 0.495], ["N", 0.6667, 0.6667, 0.495], ["N", 0.8333, 1.0, 0.495], ["N", 0.6667, 0.1667, 0.495], ["N", 0.8333, 0.5, 0.495], ["N", 0.0, 0.8333, 0.495], ["N", 1.0, 0.3333, 0.495], ["Ga", 0.1667, 0.6667, 0.4514], ["Ga", 0.3333, 1.0, 0.4514], ["Ga", 0.1667, 0.1667, 0.4514], ["Ga", 0.3333, 0.5, 0.4514], ["Ga", 0.5, 0.8333, 0.4514], ["Ga", 0.5, 0.3333, 0.4514], ["Ga", 0.6667, 0.6667, 0.4514], ["Ga", 0.8333, 1.0, 0.4514], ["Ga", 0.6667, 0.1667, 0.4514], ["Ga", 0.8333, 0.5, 0.4514], ["Ga", 0.0, 0.8333, 0.4514], ["Ga", 1.0, 0.3333, 0.4514], ["N", 0.0, 0.5, 0.4371], ["N", 0.1667, 0.8333, 0.4371], ["N", 0.0, 0.0, 0.4371], ["N", 0.1667, 0.3333, 0.4371], ["N", 0.3333, 0.6667, 0.4371], ["N", 0.3333, 0.1667, 0.4371], ["N", 0.5, 0.5, 0.4371], ["N", 0.6667, 0.8333, 0.4371], ["N", 0.5, 0.0, 0.4371], ["N", 0.6667, 0.3333, 0.4371], ["N", 0.8333, 0.6667, 0.4371], ["N", 0.8333, 0.1667, 0.4371], ["Ga", 0.0, 0.5, 0.3935], ["Ga", 0.1667, 0.8333, 0.3935], ["Ga", 0.0, 0.0, 0.3935], ["Ga", 0.1667, 0.3333, 0.3935], ["Ga", 0.3333, 0.6667, 0.3935], ["Ga", 0.3333, 0.1667, 0.3935], ["Ga", 0.5, 0.5, 0.3935], ["Ga", 0.6667, 0.8333, 0.3935], ["Ga", 0.5, 0.0, 0.3935], ["Ga", 0.6667, 0.3333, 0.3935], ["Ga", 0.8333, 0.6667, 0.3935], ["Ga", 0.8333, 0.1667, 0.3935], ["N", 0.1667, 0.6667, 0.3793], ["N", 0.3333, 1.0, 0.3793], ["N", 0.1667, 0.1667, 0.3793], ["N", 0.3333, 0.5, 0.3793], ["N", 0.5, 0.8333, 0.3793], ["N", 0.5, 0.3333, 0.3793], ["N", 0.6667, 0.6667, 0.3793], ["N", 0.8333, 1.0, 0.3793], ["N", 0.6667, 0.1667, 0.3793], ["N", 0.8333, 0.5, 0.3793], ["N", 0.0, 0.8333, 0.3793], ["N", 1.0, 0.3333, 0.3793], ["H", 0.3333, 1.0, 0.3566], ["H", 0.1667, 0.1667, 0.3566], ["H", 0.3333, 0.5, 0.3566], ["H", 0.5, 0.8333, 0.3566], ["H", 0.6667, 0.6667, 0.3566], ["H", 0.6667, 0.1667, 0.3566], ["H", 0.8333, 0.5, 0.3566], ["H", 0.0, 0.8333, 0.3566], ["H", 1.0, 0.3333, 0.3566], ["Ga", 0.0024, 0.5026, 0.0001], ["Ga", 0.1646, 0.8368, 0.9962], ["Ga", 0.0016, 0.0053, 0.9985], ["Ga", 0.1654, 0.3356, 0.9969], ["Ga", 0.3315, 0.6689, 0.0026], ["Ga", 0.3337, 0.1657, 0.0017], ["Ga", 0.5024, 0.5037, 0.0003], ["Ga", 0.6666, 0.8326, 0.0016], ["Ga", 0.5024, 0.9998, 0.0014], ["Ga", 0.6659, 0.3314, 0.0008], ["Ga", 0.8339, 0.6662, 0.0021], ["Ga", 0.8331, 0.1686, 0.0005], ["N", 0.1653, 0.672, 0.0144], ["N", 0.3335, 0.9979, 0.0139], ["N", 0.1679, 0.1705, 0.0138], ["N", 0.3335, 0.5004, 0.0137], ["N", 0.5013, 0.8332, 0.0155], ["N", 0.5005, 0.3352, 0.0144], ["N", 0.6679, 0.6674, 0.0153], ["N", 0.8337, 0.0011, 0.0137], ["N", 0.6672, 0.1671, 0.0152], ["N", 0.8333, 0.4979, 0.0143], ["N", 0.9994, 0.8376, 0.0138], ["N", 1.0, 0.3354, 0.0142], ["Ga", 0.1659, 0.6681, 0.0576], ["Ga", 0.3326, 0.9986, 0.0574], ["Ga", 0.1663, 0.1677, 0.0572], ["Ga", 0.3328, 0.499, 0.0573], ["Ga", 0.5003, 0.8334, 0.0585], ["Ga", 0.5001, 0.3337, 0.0579], ["Ga", 0.6667, 0.6666, 0.0583], ["Ga", 0.8341, 0.0003, 0.0575], ["Ga", 0.667, 0.1668, 0.0582], ["Ga", 0.8336, 0.4993, 0.0579], ["Ga", 0.0009, 0.8349, 0.0572], ["Ga", 0.0005, 0.3339, 0.0574], ["N", 0.0, 0.5, 0.0721], ["N", 0.1667, 0.8333, 0.0721], ["N", 0.0, 0.0, 0.0721], ["N", 0.1667, 0.3333, 0.0721], ["N", 0.3333, 0.6667, 0.0721], ["N", 0.3333, 0.1667, 0.0721], ["N", 0.5, 0.5, 0.0721], ["N", 0.6667, 0.8333, 0.0721], ["N", 0.5, 0.0, 0.0721], ["N", 0.6667, 0.3333, 0.0721], ["N", 0.8333, 0.6667, 0.0721], ["N", 0.8333, 0.1667, 0.0721], ["Ga", 0.0, 0.5, 0.1157], ["Ga", 0.1667, 0.8333, 0.1157], ["Ga", 0.0, 0.0, 0.1157], ["Ga", 0.1667, 0.3333, 0.1157], ["Ga", 0.3333, 0.6667, 0.1157], ["Ga", 0.3333, 0.1667, 0.1157], ["Ga", 0.5, 0.5, 0.1157], ["Ga", 0.6667, 0.8333, 0.1157], ["Ga", 0.5, 0.0, 0.1157], ["Ga", 0.6667, 0.3333, 0.1157], ["Ga", 0.8333, 0.6667, 0.1157], ["Ga", 0.8333, 0.1667, 0.1157], ["N", 0.1667, 0.6667, 0.1299], ["N", 0.3333, 1.0, 0.1299], ["N", 0.1667, 0.1667, 0.1299], ["N", 0.3333, 0.5, 0.1299], ["N", 0.5, 0.8333, 0.1299], ["N", 0.5, 0.3333, 0.1299], ["N", 0.6667, 0.6667, 0.1299], ["N", 0.8333, 1.0, 0.1299], ["N", 0.6667, 0.1667, 0.1299], ["N", 0.8333, 0.5, 0.1299], ["N", 0.0, 0.8333, 0.1299], ["N", 1.0, 0.3333, 0.1299], ["Ga", 0.1667, 0.6667, 0.1735], ["Ga", 0.3333, 1.0, 0.1735], ["Ga", 0.1667, 0.1667, 0.1735], ["Ga", 0.3333, 0.5, 0.1735], ["Ga", 0.5, 0.8333, 0.1735], ["Ga", 0.5, 0.3333, 0.1735], ["Ga", 0.6667, 0.6667, 0.1735], ["Ga", 0.8333, 1.0, 0.1735], ["Ga", 0.6667, 0.1667, 0.1735], ["Ga", 0.8333, 0.5, 0.1735], ["Ga", 0.0, 0.8333, 0.1735], ["Ga", 1.0, 0.3333, 0.1735], ["N", 0.0, 0.5, 0.1878], ["N", 0.1667, 0.8333, 0.1878], ["N", 0.0, 0.0, 0.1878], ["N", 0.1667, 0.3333, 0.1878], ["N", 0.3333, 0.6667, 0.1878], ["N", 0.3333, 0.1667, 0.1878], ["N", 0.5, 0.5, 0.1878], ["N", 0.6667, 0.8333, 0.1878], ["N", 0.5, 0.0, 0.1878], ["N", 0.6667, 0.3333, 0.1878], ["N", 0.8333, 0.6667, 0.1878], ["N", 0.8333, 0.1667, 0.1878], ["Ga", 0.0, 0.5, 0.2314], ["Ga", 0.1667, 0.8333, 0.2314], ["Ga", 0.0, 0.0, 0.2314], ["Ga", 0.1667, 0.3333, 0.2314], ["Ga", 0.3333, 0.6667, 0.2314], ["Ga", 0.3333, 0.1667, 0.2314], ["Ga", 0.5, 0.5, 0.2314], ["Ga", 0.6667, 0.8333, 0.2314], ["Ga", 0.5, 0.0, 0.2314], ["Ga", 0.6667, 0.3333, 0.2314], ["Ga", 0.8333, 0.6667, 0.2314], ["Ga", 0.8333, 0.1667, 0.2314], ["N", 0.1667, 0.6667, 0.2456], ["N", 0.3333, 1.0, 0.2456], ["N", 0.1667, 0.1667, 0.2456], ["N", 0.3333, 0.5, 0.2456], ["N", 0.5, 0.8333, 0.2456], ["N", 0.5, 0.3333, 0.2456], ["N", 0.6667, 0.6667, 0.2456], ["N", 0.8333, 1.0, 0.2456], ["N", 0.6667, 0.1667, 0.2456], ["N", 0.8333, 0.5, 0.2456], ["N", 0.0, 0.8333, 0.2456], ["N", 1.0, 0.3333, 0.2456], ["H", 0.3333, 1.0, 0.2684], ["H", 0.1667, 0.1667, 0.2684], ["H", 0.3333, 0.5, 0.2684], ["H", 0.5, 0.8333, 0.2684], ["H", 0.6667, 0.6667, 0.2684], ["H", 0.6667, 0.1667, 0.2684], ["H", 0.8333, 0.5, 0.2684], ["H", 0.0, 0.8333, 0.2684], ["H", 1.0, 0.3333, 0.2684], ["Hf", 0.5229, 0.7727, 0.6926], ["Zr", 0.2747, 0.0642, 0.8212], ["Zr", 0.6799, 0.8788, 0.7559], ["O", 0.9935, 0.181, 0.7168], ["Hf", 0.1801, 0.5256, 0.9329], ["O", 0.8742, 0.9275, 0.7333], ["Zr", 0.8824, 0.5688, 0.8254], ["Hf", 0.1596, 0.7434, 0.8656], ["Hf", 0.4991, 0.548, 0.7446], ["O", 0.1015, 0.0047, 0.785], ["O", 0.5324, 0.5109, 0.9591], ["O", 0.4337, 0.3991, 0.7811], ["O", 0.5759, 0.9596, 0.7809], ["O", 0.1396, 0.6666, 0.9071], ["O", 0.8167, 0.1913, 0.9038], ["O", 0.3579, 0.7739, 0.8588], ["Zr", 0.3123, 0.3177, 0.6926], ["O", 0.696, 0.581, 0.8339], ["O", 0.6251, 0.7798, 0.9036], ["O", 0.6493, 0.8054, 0.96], ["O", 0.3198, 0.259, 0.9105], ["O", 0.8077, 0.2739, 0.7195], ["O", 0.3157, 0.8243, 0.7143], ["N", 0.4846, 0.1176, 0.7186], ["Zr", 0.0233, 0.3616, 0.6932], ["N", 0.508, 0.3952, 0.721], ["Hf", 0.7088, 0.7554, 0.8168], ["N", 0.5032, 0.7063, 0.8223], ["Zr", 0.142, 0.8462, 0.7757], ["O", 0.9727, 0.7355, 0.8541], ["N", 0.2166, 0.8528, 0.8214], ["O", 0.9216, 0.4514, 0.7905], ["O", 0.8247, 0.6454, 0.9611], ["Zr", 0.3219, 0.9872, 0.6875], ["Hf", 0.2461, 0.6043, 0.7465], ["O", 0.8153, 0.9487, 0.7902], ["Hf", 0.9862, 0.6675, 0.9331], ["N", 0.5638, 0.2403, 0.902], ["Zr", 0.859, 0.0042, 0.689], ["N", 0.4004, 0.2236, 0.8511], ["O", 0.5331, 0.9915, 0.961], ["Hf", 0.9842, 0.9115, 0.8732], ["N", 0.3526, 0.0431, 0.774], ["Hf", 0.4469, 0.9518, 0.7471], ["N", 0.1675, 0.338, 0.6685], ["N", 0.7358, 0.3698, 0.8446], ["O", 0.4667, 0.732, 0.7423], ["Hf", 0.6554, 0.1678, 0.6904], ["O", 0.3316, 0.6822, 0.9615], ["O", 0.0376, 0.2275, 0.7824], ["Hf", 0.8991, 0.3693, 0.8782], ["Hf", 0.5816, 0.4031, 0.8661], ["Hf", 0.4128, 0.8562, 0.8163], ["N", 0.0382, 0.5304, 0.8454], ["Hf", 0.9877, 0.1953, 0.9312], ["O", 0.655, 0.2874, 0.7736], ["Zr", 0.4587, 0.2404, 0.7538], ["O", 0.0566, 0.8169, 0.7325], ["O", 0.4797, 0.4614, 0.6643], ["N", 0.1435, 0.3493, 0.9558], ["O", 0.3618, 0.6327, 0.9089], ["N", 0.6429, 0.6815, 0.7111], ["Hf", 0.846, 0.7281, 0.7449], ["N", 0.0006, 0.5008, 0.667], ["Zr", 0.0611, 0.1151, 0.7518], ["Zr", 0.0118, 0.6519, 0.693], ["O", 0.339, 0.1623, 0.9602], ["O", 0.0528, 0.0907, 0.9009], ["Zr", 0.2412, 0.2589, 0.8703], ["O", 0.826, 0.1674, 0.9592], ["Zr", 0.495, 0.3341, 0.9353], ["O", 0.5271, 0.9757, 0.9062], ["O", 0.6138, 0.511, 0.9055], ["N", 0.874, 0.2218, 0.8311], ["Zr", 0.701, 0.6815, 0.9321], ["O", 0.9001, 0.7836, 0.9114], ["N", 0.8271, 0.9027, 0.8482], ["O", 0.3705, 0.6759, 0.6651], ["O", 0.8379, 0.1743, 0.6678], ["O", 0.8696, 0.4891, 0.9043], ["N", 0.1149, 0.0802, 0.843], ["O", 0.0242, 0.5358, 0.959], ["O", 0.1556, 0.8248, 0.6661], ["Zr", 0.4372, 0.0595, 0.8785], ["N", 0.5113, 0.0518, 0.8343], ["Zr", 0.497, 0.8165, 0.9355], ["O", 0.848, 0.6527, 0.6664], ["Hf", 0.6597, 0.1582, 0.9321], ["O", 0.9234, 0.6986, 0.785], ["N", 0.8185, 0.5554, 0.7229], ["Zr", 0.1745, 0.0281, 0.9332], ["O", 0.0174, 0.0452, 0.9573], ["O", 0.9945, 0.9957, 0.6649], ["N", 0.1372, 0.8528, 0.955], ["O", 0.2394, 0.5204, 0.787], ["O", 0.2471, 0.1821, 0.7311], ["Hf", 0.6907, 0.2133, 0.8158], ["Hf", 0.0502, 0.4001, 0.8132], ["O", 0.4881, 0.0088, 0.6646], ["Zr", 0.9447, 0.0807, 0.8219], ["N", 0.4269, 0.4763, 0.8597], ["Hf", 0.3779, 0.4854, 0.8149], ["O", 0.3174, 0.1549, 0.6674], ["O", 0.2891, 0.7777, 0.7724], ["N", 0.6816, 0.8771, 0.6651], ["N", 0.6705, 0.693, 0.7708], ["O", 0.3012, 0.4754, 0.7247], ["N", 0.2177, 0.9482, 0.8872], ["N", 0.0537, 0.5219, 0.7276], ["O", 0.6399, 0.2984, 0.9599], ["Hf", 0.8504, 0.4227, 0.7479], ["O", 0.6612, 0.326, 0.6674], ["Zr", 0.6591, 0.5227, 0.6897], ["Zr", 0.4769, 0.6757, 0.8722], ["O", 0.0754, 0.3722, 0.8999], ["O", 0.6339, 0.9723, 0.7179], ["O", 0.1869, 0.3546, 0.8339]]}, "definitions": "The barrier for holes is the channel's valence edge less the insulator's, and that for electrons is the insulator's conduction edge less the channel's. By our own rule, the glass's valence edge passes over one filled level for every 20 anions, which in oxides usually puts it 0.2 to 0.7 eV under the highest, and with nitrogen can put it further. Its conduction edge passes over up to as many empty levels that are spread over fewer than ten atoms.", "run_times": ["r²SCAN and HSE06 on the channel's crystal (4 atoms): 11 s on 16 vCPUs (Intel Xeon).", "melt, quench and vibrations of the glass with PET-MAD, 6 runs (104 atoms): 1,840 to 3,046 s each on 4 vCPUs (AMD EPYC).", "r²SCAN relaxation of the glass in the DFT code, 6 runs (104 atoms): 248 to 1,018 s each on 16 vCPUs (Intel Xeon).", "levels of the glass in the DFT code, once with HSE06 and twice with dielectric-dependent PBE0, 6 runs (104 atoms): 419 to 1,537 s each on 16 vCPUs (Intel Xeon).", "melt and quench of the insulator on the channel with PET-MAD, 10 runs (285 atoms): 787 to 1,950 s each on 16 vCPUs (AMD EPYC).", "r²SCAN relaxation of the stack in the DFT code, 10 runs (375 atoms): 430 to 2,099 s each on 16 vCPUs (Intel Xeon)."]}